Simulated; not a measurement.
{"property": "migration barrier, by several methods", "host": "SrTiO3", "host_structure": "tetragonal", "defect": "interstitial Ag", "charge": 1, "unpaired_electrons": 0, "definition": "The highest point of the lowest path that was found on which the guest can travel without end in at least one direction, counted from the defect's lowest form (a form is a relaxed local minimum), at a fixed charge and spin. As for diffusion in equilibrium, the path needn't pass through that form, though a guest that starts there has to get out of it first. The guest may take a host atom's site while that atom stays beside it (within 3.3 Å for the lowest form, unless the path has a lower one, and about 4.7 Å on the way, or 0.3 Å more in the larger cell). It leaves out the energy to form the defect, and any trapping at others. That path is r²SCAN's, for travel in all three dimensions, to within about 0.05 eV. A rough first look in r²SCAN tried the charges +2, +1 and 0, and set aside 0, for which it had no lowest form that held its carriers. This one was taken as the lowest of the rest over part of the gap. It needn't be the stable one at a given Fermi level.", "in_every_method": "The structures are r²SCAN's, in fixed supercells on the host's r²SCAN lattice, and the other methods' values are at those. A method shares the doubts of those that it builds on. There is no zero-point, thermal or spin–orbit term, and the two functionals have no added dispersion term. The values are for supercells with no spin polarisation, and a state with opposite moments on two parts of the defect can be lower. A charged cell has a uniform background, and no correction, which would nearly cancel in a barrier.", "check_against_measurements": "The only measured barriers of interstitials in oxides were of H, Li and He in TiO₂, SnO₂ and In₂O₃. The methods agreed far better with each other than with those. The search can miss a lower form or path, which no later method would mend, and a measured barrier can include trapping or be along a harder direction.", "methods": [{"method": "r²SCAN", "program": "dft", "how": "Plane-wave PAW DFT, on the host's r²SCAN lattice, with the supercell fixed and all atoms free. Forms were relaxed from many starts and joined by climbing-image elastic bands, in r²SCAN at 420 eV, in 80 sites with one mean-value k-point. The search then went on from its low forms and hops in 270 sites with one mean-value k-point. In all it took 68 relaxations and 37 bands in r²SCAN. r²SCAN's barrier is from single points on the deciding structures, at 520 eV with 2×2×2 k-points. Those runs were made earlier, and aren't among the times below.", "known_error": "It missed 5 measured barriers in oxides by 0.42 eV on average (at worst 1.16 too low).", "barrier_eV": 1.29}, {"method": "HSE06", "program": "dft", "how": "r²SCAN's value, plus the change from r²SCAN to HSE06 in self-consistent single points, in 80 sites at 520 eV with one mean-value k-point.", "known_error": "It missed 5 measured barriers in oxides by 0.44 eV on average (at worst 1.17 too low).", "barrier_eV": 1.31}, {"method": "RPA+ on r²SCAN's orbitals", "program": "dft", "how": "r²SCAN's value, plus the change from r²SCAN to exact exchange with random-phase correlation and a local short-range correction, evaluated once on r²SCAN's orbitals. That is for the whole cell of 80 sites at 500 eV, without the cores' correlation, at the one k-point (½, ½, 0).", "known_error": "It missed 5 measured barriers in oxides by 0.47 eV on average (at worst 1.16 too low). Another k-point moved its change by up to 0.24 eV in a test with a small gap, and by 0.03 or less in four others.", "barrier_eV": 1.34, "each_run_with_its_scf": ["17.5 minutes on 32 vCPUs, with 21 GiB", "15.8 minutes on 32 vCPUs, with 21 GiB"]}, {"method": "RPA+ on HSE06's orbitals", "program": "dft", "how": "HSE06's value, plus the change from HSE06 to exact exchange with random-phase correlation and a local short-range correction, evaluated once on HSE06's orbitals. That is for the whole cell of 80 sites at 500 eV, without the cores' correlation, at the one k-point (½, ½, 0).", "known_error": "It missed 5 measured barriers in oxides by 0.47 eV on average (at worst 1.16 too low). Other k-points moved its change by up to 0.05 eV in five hops in Si and Ge.", "barrier_eV": 1.38, "each_run_with_its_scf": ["20.9 minutes on 32 vCPUs, with 29 GiB", "19.5 minutes on 32 vCPUs, with 29 GiB"]}, {"method": "CCSD(T) embedded in RPA+", "program": "dft", "how": "The value in RPA+ on HSE06's orbitals, plus the change when coupled cluster with singles, doubles and perturbative triples replaces it for a region around the defect, in the same cell and at the same k-point. It keeps about 8 to 11 virtual natural orbitals for each occupied one, with an MP2 correction for more. The rest of the crystal stays in RPA+.", "known_error": "It missed 5 measured barriers in oxides by 0.46 eV on average (at worst 1.13 too low). A larger region or more virtual orbitals moved it by up to 0.03 eV in five simple closed-shell hops.", "why_null": "It wasn't run, since a region of whole shells, with all the nearest neighbours of the atoms that change, would have over about 48 occupied orbitals, the limit that was set for these machines' memory.", "barrier_eV": null}], "structures": {"about": "r²SCAN's places in the smaller cell, in Å, of the atoms near the change, at the minimum and then at the saddle, where like atoms are paired by nearness. The saddle needn't lie beside the minimum, so the arrows needn't show a single hop, and an atom's periodic image may be nearer to the guest than the place that is shown.", "unit_cell_ang": [[5.518, 0.0, 0.0], [0.0, 5.518, 0.0], [0.0, 0.0, 7.827]], "supercell_ang": [[-11.036, 0.0, 0.0], [0.0, 11.036, 0.0], [5.518, -5.518, -7.827]], "atoms": ["Ag 0.00 0.00 0.00 → -1.62 -0.19 -1.79", "O -2.81 -0.06 -2.02 → -3.49 -0.63 -2.36", "Sr -0.03 0.01 -2.57 → 0.73 0.20 -2.04", "Ti -2.81 0.03 -3.91 → -2.99 -0.08 -4.06", "Ti -2.81 0.03 0.05 → -2.95 0.03 0.30", "O 1.51 -1.57 0.03 → 1.40 -1.32 -0.02", "O 1.52 1.57 -0.05 → 1.48 1.42 -0.06", "O -1.59 1.53 -0.10 → -1.40 1.35 -0.17", "O -1.59 -1.55 -0.02 → -1.46 -1.37 0.23", "O 2.61 -0.05 -2.02 → 2.98 -0.05 -2.01", "Sr -5.52 0.02 -1.91 → -5.62 0.11 -1.89", "O 1.34 1.39 -4.03 → 1.53 1.46 -3.93", "Sr -2.77 -2.73 -1.94 → -2.82 -2.93 -1.94", "O -1.45 1.40 -3.96 → -1.30 1.29 -3.77", "O -4.19 -1.38 -4.03 → -4.27 -1.38 -4.55", "O -1.43 -1.38 -4.05 → -1.48 -1.44 -4.16", "O 1.33 -1.38 -4.10 → 1.36 -1.30 -3.99", "Sr -0.04 0.03 2.56 → -0.02 0.01 1.98", "O -4.21 1.36 -3.94 → -4.06 1.47 -3.92", "O 0.00 2.77 -2.02 → 0.12 2.82 -1.99", "O -0.01 -2.65 -2.02 → -0.12 -2.46 -1.98", "Ti -0.01 -2.79 0.05 → -0.04 -2.66 0.01", "O -5.51 -2.65 -1.98 → -5.45 -2.59 -2.03", "O -4.21 -1.35 0.05 → -4.17 -1.35 0.26", "O -4.21 1.34 -0.04 → -4.11 1.39 -0.17", "Ti 2.81 0.03 0.04 → 2.84 0.03 0.09", "Ti -0.01 2.83 0.05 → -0.05 2.73 0.03", "Sr -2.77 2.78 -1.95 → -2.80 2.83 -1.95", "Ti 2.78 0.03 -3.91 → 2.90 0.04 -4.01", "Ti -0.01 -2.76 -3.91 → -0.04 -2.65 -3.85", "Ti -0.01 2.83 -3.91 → -0.06 2.72 -3.87", "O -0.08 2.64 1.94 → -0.14 2.52 1.86"]}, "run_times": ["r²SCAN single point, in the DFT code, 2 runs (81 atoms): 10 s each on 16 vCPUs (AMD EPYC).", "HSE06 single point, in the DFT code, 2 runs (81 atoms): 42 s each on 16 vCPUs (AMD EPYC).", "RPA+ single point on r²SCAN's orbitals, in the DFT code, 2 runs (81 atoms): 949 to 1,051 s each on 32 vCPUs (AMD EPYC).", "RPA+ single point on HSE06's orbitals, in the DFT code, 2 runs (81 atoms): 1,173 to 1,254 s each on 32 vCPUs (AMD EPYC)."]}